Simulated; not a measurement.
{"formula": "K3Sc2CrSe6", "space_group": "C2/m", "property": "band gap", "method": {"name": "HSE06, without phonons or spin–orbit coupling", "program": "dft", "known_error": "In our tests on 44 magnetic insulators of 3d metals, HSE06 missed the measured gap, mostly an edge of absorption, by 0.7 eV on average, and was usually too wide."}, "notes": ["The least direct gap is taken within one spin.", "HSE06's band edges were sought on its k-mesh, at points where the ground state's bands lie at or near their edges, and where its own levels pointed to a narrower gap. So a place that symmetry doesn't fix is usually taken from those bands, and is only rough.", "HSE06 can open a false gap in a magnetic chalcogenide, pnictide or intermetallic compound of V, Cr, Fe, Co or Ni that is really a metal, or make a real gap far too wide: in one of our tests three times the measured one.", "Coordinates of k are in the reciprocal axes of the conventional cell.", "The remaining notes are on the crystal's structure and ground state.", "r²SCAN+rVV10 can choose the wrong magnetic order, or give one to a crystal that really has none."], "caution": "The crystal's structure or ground state is in some doubt; see the notes after the results.", "structure": {"cell": {"a": 6.781, "b": 11.748, "c": 7.822, "beta": 106.84}, "sites": [["K", "2a", 0, 0, 0], ["K", "4g", 0, 0.3294, 0], ["Sc", "4h", 0, 0.1662, 0.5], ["Cr", "2d", 0, 0.5, 0.5], ["Se", "4i", 0.2444, 0, 0.6939], ["Se", "8j", 0.2244, 0.3398, 0.6924]], "relaxed_in": "r²SCAN+rVV10", "starting_structure": "a calculated one from the Alexandria database"}, "values": {"band_gap_eV": 2.0, "gap_type": "indirect", "valence_top_at": "Γ", "conduction_bottom_at": "near k = (0.46, 0, −0.47)", "least_direct_gap_eV": 2.14, "least_direct_gap_at": "Γ"}, "ground_state": {"method": "r²SCAN+rVV10", "program": "dft", "energy_above_hull_meV_per_atom": 19, "band_gap_eV": 1.49, "magnetic_order": "ferromagnetic", "kind_of_order_is_decided_in_this_method": false}, "notes_on_the_results": {"notes": ["Both edges belong to the majority spin.", "The remaining notes are on the crystal's structure and ground state.", "The magnetic order is undecided, since the lowest states are too close to rank with confidence."]}, "run_times": {"this_property": ["HSE06 single point with band energies (12 atoms, 3×3×3 k-mesh, bands at 7 k-points, spin-polarised): 45 s on 16 vCPUs (Intel Xeon)."]}}